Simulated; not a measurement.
{"formula": "BaNd2In2O7", "space_group": "P4_2/mnm", "property": "lattice thermal conductivity", "of": {"temperature_K": 300}, "method": {"name": "the phonons' Boltzmann equation with three-phonon, four-phonon and isotope scattering, and wave-like tunnelling between branches, on forces from r²SCAN", "program": "Our DFT code, phono3py 4.13 and FourPhonon 1.3, with our own scripts for the force constants", "known_error": "In our test of r²SCAN near 300 K on 44 crystals that are bonded in three dimensions, it lay typically 13% above single crystals' measured values and 50% above polycrystals', and one in ten was off by a factor of 2."}, "notes": ["The crystal is taken as perfectly ordered, and any mixing of its elements on one kind of site, as in a solid solution, would usually lower the conductivity, and greatly if their masses differ widely.", "The conductivity is a mean over directions, for the perfect lattice as it is at 0 K, whether or not that survives to this temperature.", "The force constants were fitted to the forces in 30 randomly displaced supercells, with Born charges found by perturbation theory in our DFT code with r²SCAN.", "The strongest bonds set the cubic forces' share, which says little of a loosely held atom.", "The carriers' medians are weighted by the heat that each mode carries, and that of the free path needn't be the product of the other two. These medians follow whichever modes still carry the heat, so more scattering can raise them.", "Branches are counted from the lowest at each wavevector.", "The phonons' mesh has 75 wavevectors, and a listed mode's share of the heat is that of all its equivalent wavevectors together. The modes nearest Γ also stand for the longer waves that the mesh misses, so their shares, and those of the lowest frequencies, depend on the mesh.", "Tunnelling between branches is in the conductivity, and is left out of the shares of the heat and of the medians.", "The 4f levels of Nd, which scatter phonons and hold heat in a real crystal, are left out.", "Wavevectors q are in the reciprocal axes of the conventional cell.", "Our tests of these vibrations against measurement had no crystal with a partly filled 4f shell in the core.", "The remaining notes are on the crystal's structure and ground state.", "Nd is calculated as trivalent, with its 4f electrons held in the core, so their moment and levels are left out. Its PAW file is pslibrary's, regenerated with an added f projector that was set by agreement with VASP.", "The gap in r²SCAN is usually too narrow, but the 4f levels that are left out, above all Pr's and Tb's, can really lie inside a wide gap, and make the real one narrower still."], "caution": "Some of these results are doubtful; see the notes after them.", "values": {"conductivity_W_per_m_K": 2.9, "conductivity_by_axis_W_per_m_K": {"a": 3.0, "b": 3.0, "c": 2.7}, "isotopically_pure_conductivity_W_per_m_K": 2.9, "conductivity_in_100_nm_grains_W_per_m_K": 2.1, "conductivity_by_axis_within_one_100_nm_grain_W_per_m_K": {"a": 2.4, "b": 2.4, "c": 1.7}, "frequency_below_which_heat_is_carried_in_100_nm_grains_cm-1": {"50%": 57, "90%": 228}, "percent_of_heat_by_the_lowest_three_branches_in_100_nm_grains": 45, "lattice_thermal_diffusivity_mm2_per_s": 1.2, "isochoric_heat_capacity_MJ_per_m3_K": 2.34, "heat_carriers": {"median_free_path_nm": 33, "median_speed_km_per_s": 2.6, "median_lifetime_ps": 13, "percent_of_heat_capacity_that_carries_half_the_heat": 0.44}, "frequency_below_which_heat_is_carried_cm-1": {"50%": 44, "90%": 176}, "percent_of_heat_by_frequency_cm-1": {"0 to 50": 61, "50 to 100": 21, "100 to 150": 5, "150 to 200": 5, "200 to 250": 3, "250 to 300": 1, "over 300": 4}, "percent_of_heat_by_branch": {"1": 19, "2": 27, "3": 11, "4": 5, "5": 3, "6": 6, "7 to 144": 27}, "modes_that_carry_the_most_heat": [{"branch": 2, "at": "q = (1/5, 0, 0)", "equivalent_wavevectors": 4, "frequency_cm-1": 33, "speed_km_per_s": 2.8, "lifetime_ps": 32, "percent_of_heat": 8.1}, {"branch": 3, "at": "q = (0, 0, 1/3)", "equivalent_wavevectors": 2, "frequency_cm-1": 29, "speed_km_per_s": 5.3, "lifetime_ps": 42, "percent_of_heat": 6.5}, {"branch": 2, "at": "q = (1/5, 0, 1/3)", "equivalent_wavevectors": 8, "frequency_cm-1": 36, "speed_km_per_s": 2.6, "lifetime_ps": 19, "percent_of_heat": 6.5}, {"branch": 1, "at": "q = (1/5, 0, 1/3)", "equivalent_wavevectors": 8, "frequency_cm-1": 34, "speed_km_per_s": 2.5, "lifetime_ps": 19, "percent_of_heat": 6.2}, {"branch": 1, "at": "q = (1/5, 0, 0)", "equivalent_wavevectors": 4, "frequency_cm-1": 32, "speed_km_per_s": 2.6, "lifetime_ps": 22, "percent_of_heat": 5.0}, {"branch": 2, "at": "q = (0, 0, 1/3)", "equivalent_wavevectors": 2, "frequency_cm-1": 16, "speed_km_per_s": 2.9, "lifetime_ps": 100, "percent_of_heat": 4.8}, {"branch": 1, "at": "q = (0, 0, 1/3)", "equivalent_wavevectors": 2, "frequency_cm-1": 16, "speed_km_per_s": 2.9, "lifetime_ps": 100, "percent_of_heat": 4.8}, {"branch": 2, "at": "q = (1/5, 1/5, 1/3)", "equivalent_wavevectors": 8, "frequency_cm-1": 47, "speed_km_per_s": 2.5, "lifetime_ps": 13, "percent_of_heat": 3.3}], "heat_capacity_weighted_anharmonic_linewidth_percent_of_frequency": 3.6, "cubic_forces_at_classical_thermal_displacements_percent_of_harmonic": 16, "four_phonon_percent_of_heat_carrying_phonons_scattering": 6, "tunnelling_percent_of_conductivity": 21}, "structure": {"cell": {"a": 5.913, "c": 20.53}, "sites": [["Ba", "4f", 0.2402, 0.2402, 0], ["Nd", "8j", 0.2219, 0.2219, 0.1852], ["In", "8j", 0.2411, 0.2411, 0.397], ["O", "4e", 0, 0, 0.0916], ["O", "4e", 0, 0, 0.3641], ["O", "4g", 0.2971, 0.7029, 0], ["O", "8h", 0, 0.5, 0.1169], ["O", "8j", 0.3194, 0.3194, 0.2887]], "relaxed_in": "r²SCAN", "starting_structure": "a calculated one from the Materials Project"}, "ground_state": {"method": "r²SCAN", "program": "our DFT code", "energy_above_hull_meV_per_atom": 0, "magnetic_order_without_4f_moments": "none"}, "notes_on_the_results": {"notes": ["The conductivity would be 6% higher without four-phonon scattering, and unchanged in the relaxation-time approximation.", "Our own correction for the longest sound waves, which phono3py's mesh samples poorly, gives 10% of the conductivity.", "The grains' walls are taken to scatter every phonon. The conductivity in grains includes 0.59 W/(m K) of tunnelling, which was calculated again with the walls' scattering added to the modes' widths. The values by axis within one grain include tunnelling.", "Tunnelling isn't calculated again for the mean values without four-phonon scattering and with one isotope of each element, but is held at 0.59 W/(m K).", "By the fitted force constants, the lowest optical mode at Γ is 44 cm⁻¹, moving the atoms mostly perpendicular to c, with 59% of its kinetic energy on Nd, 26% on In and 14% on O; and the lowest mode of the waves that double the cell, at Z, is 23 cm⁻¹, moving the atoms mostly perpendicular to c, with 39% of its kinetic energy on Nd, 29% on In, 18% on Ba and 14% on O. Under 40 cm⁻¹ the fit can be off by tens of cm⁻¹, and can hide a weak instability. A mode can be low because its atoms are heavy, so these shares needn't show which atom is held most loosely.", "A separate calculation of its harmonic spectrum, by frozen waves, found no imaginary mode at its own wavevectors."]}, "run_times": {"this_property": ["Drawing of randomly displaced supercells: 4 s on 4 vCPUs (AMD EPYC).", "Our DFT code, r²SCAN single point, 34 runs: from 16 s (240 atoms, 1 k-point) to 83 s (240 atoms, 2 k-points) on 16 vCPUs, summing to 21 min.", "Our DFT code, r²SCAN DFPT permittivity and Born charges with their ground state (48 atoms, 16 k-points, 36-point k-mesh for the field's response in a reduced basis): 13 min on 16 vCPUs (AMD EPYC).", "phono3py and FourPhonon, phonon Boltzmann transport with three-phonon scattering and randomly sampled four-phonon processes, after a fit of force constants to given forces (48 atoms, 75 three-phonon q-points): 6.1 min on 16 vCPUs (AMD EPYC).", "Together these used 11 vCPU-hours."]}}